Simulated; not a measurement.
{"formula": "CrMnPtGa", "space_group": "F-43m", "property": "Bader charges", "method": {"name": "r²SCAN, with Bader's analysis of the density", "program": "our DFT code", "known_error": "In our tests on over 100 crystals, our DFT code's and VASP's mean charges of an element differed by 0.01 e in the median, and by about 0.3 e at most, in perchlorates, where our DFT code's match a calculation with all the electrons."}, "notes": ["A Bader charge is not an oxidation state: in a salt it's usually smaller, and in an alloy it also counts how the atoms share the space.", "Our own script averages the atoms' charges, and gives any maximum of the density on a bond between two like atoms of a non-metal or metalloid to those atoms.", "Electrons between the atoms, as in an electride, count as an atom's unless the density has a maximum there.", "The values leave out spin–orbit coupling.", "The remaining notes are on the crystal's structure and ground state.", "r²SCAN puts the magnetic metals Cr, Fe and Co too low in energy beside many of their compounds, so one that has been made can seem unstable, most of all where that element is among its competing phases.", "r²SCAN can give a metal moments that are too large, or that the real one lacks, and can choose the wrong order."], "structure": {"cell": {"a": 6.132}, "sites": [["Cr", "4a", 0, 0, 0], ["Mn", "4c", 0.25, 0.25, 0.25], ["Pt", "4b", 0.5, 0.5, 0.5], ["Ga", "4d", 0.75, 0.75, 0.75]], "relaxed_in": "r²SCAN", "starting_structure": "a calculated one from the Alexandria database"}, "values": {"mean_charges_e": {"Cr": 0.63, "Mn": 0.66, "Pt": -1.53, "Ga": 0.24}, "mean_basin_volumes_Å3": {"Cr": 11.8, "Mn": 11.3, "Pt": 21.4, "Ga": 13.1}}, "ground_state": {"method": "r²SCAN", "program": "our DFT code", "energy_above_hull_meV_per_atom": 45, "magnetic_order": "ferrimagnetic"}, "run_times": {"this_property": ["Our DFT code, r²SCAN single point with Bader charges (4 atoms, 15×15×15 k-mesh, spin-polarised): 50 s on 4 vCPUs (AMD EPYC)."]}}